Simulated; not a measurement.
{"formula": "Cu2HgIn2S5", "space_group": "Cm", "property": "vacancy", "of": {"defect": "Cu vacancy", "site": ["Cu", "2a", 0.1904, 0, 0.1943], "charge": 0}, "method": {"name": "r²SCAN supercell, relaxed in a fixed cell", "program": "dft", "known_error": "In 25 pure metals the vacancy's energy was 0.3 eV from the measured one on average and up to 1.1 eV off; no alloy or metallic compound was checked, and of magnetic compounds only two oxides, whose O vacancies were 0.3 and 0.9 eV too high."}, "notes": ["It is in a supercell of 60 atoms that repeats every 11.2 Å.", "In the compound the chemical potential of Cu is at most its element's, and wherever it is lower, the vacancy costs less by as much.", "An element's sites are numbered in the order in which the structure lists them.", "The values leave out spin–orbit coupling.", "The remaining notes are on the crystal's structure and ground state.", "r²SCAN puts Cu's and Ag's filled d levels too high, so such a compound's gap is typically 0.6 to 1.1 eV too narrow, and can close."], "caution": "Some of these results are doubtful; see the notes after them.", "values": {"formation_energy_with_its_atom_put_in_its_element_eV": 0.67, "the_same_with_no_atom_moved_eV": 0.8, "element_as": "fcc Cu (space group Fm-3m)", "change_of_net_moment_muB": 0.0}, "structure": {"cell": {"a": 20.693, "b": 3.966, "c": 5.594, "beta": 105.4}, "sites": [["Cu", "2a", 0, 0, 0], ["Cu", "2a", 0.1904, 0, 0.1943], ["Hg", "2a", 0.4031, 0, 0.4162], ["In", "2a", 0.5949, 0, 0.6054], ["In", "2a", 0.7924, 0, 0.8068], ["S", "2a", 0.0946, 0, 0.3321], ["S", "2a", 0.2857, 0, 0.526], ["S", "2a", 0.4997, 0, 0.7936], ["S", "2a", 0.6939, 0, 0.9818], ["S", "2a", 0.9012, 0, 0.1216]], "relaxed_in": "r²SCAN", "starting_structure": "a calculated one, made by putting other elements into a structure from the Materials Project or the Crystallography Open Database and relaxing it with the learned potential PET-OMat"}, "ground_state": {"method": "r²SCAN", "program": "dft", "energy_above_hull_meV_per_atom": 13, "magnetic_order": "none"}, "notes_on_the_results": {"notes": ["Of the sites that DFT relaxed, the cheapest is Cu2.", "Relaxing moves the nearest atoms: 4 S by under 0.01 Å on average.", "The defect shifts the Fermi level of so small a cell, so the energy can lie 0.5 eV above a lone defect's.", "A learned potential (PET-OMat) gave DFT its first guesses, and found no other low minimum by pushing the atoms around this vacancy. Also relaxed: Cu1, 0.23 eV higher (its largest move is Hg's 0.13 Å). That comparison is only on the relaxation's coarser k-points."]}, "run_times": {"this_property": ["The learned potential PET-OMat, relaxations of a supercell with a vacancy (59 atoms, 2 defect positions): 35 s on 16 vCPUs (AMD EPYC).", "r²SCAN relaxation in a fixed cell, 3 runs (15 k-points): from 37 s (59 atoms, 4 steps) to 50 s (59 atoms, 5 steps) on 16 vCPUs (AMD EPYC), summing to 2.3 min.", "r²SCAN single point, 7 runs (59 atoms): from 27 s (15 k-points) to 2.5 min (135 k-points) on 16 vCPUs (AMD EPYC), summing to 7.2 min.", "r²SCAN single point, 2 runs (10 atoms): 25 s (90 k-points) and 3.4 min (810 k-points) on 4 vCPUs (Intel Xeon).", "Together these used 2.9 vCPU-hours.", "Its runs, timed or not, include those on the perfect crystal, but not any shared ones behind its element's energy."]}}